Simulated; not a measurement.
{"formula": "Zn(IO3)2", "space_group": "P2_1", "property": "lattice thermal conductivity", "of": {"temperature_K": 600}, "method": {"name": "the phonons' Boltzmann equation with three-phonon, four-phonon and isotope scattering, and wave-like tunnelling between branches, on forces from r²SCAN", "program": "The DFT code, phono3py 4.13 and FourPhonon 1.3, with our own scripts for the force constants", "known_error": "In our test of r²SCAN near 300 K on 7 crystals with such strongly damped phonons, it was typically a factor of 1.4 from the measured value, and mostly too low."}, "notes": ["The crystal is taken as perfectly ordered, and any mixing of its elements on one kind of site, as in a solid solution, would usually lower the conductivity, and greatly if their masses differ widely.", "The conductivity is a mean over directions, for the perfect lattice as it is at 0 K, whether or not that survives to this temperature.", "The force constants were fitted to the forces in 142 randomly displaced supercells, with Born charges found by perturbation theory with r²SCAN.", "The strongest bonds set the cubic forces' share, which says little of a loosely held atom.", "The carriers' medians are weighted by the heat that each mode carries, and that of the free path needn't be the product of the other two. These medians follow whichever modes still carry the heat, so more scattering can raise them.", "Branches are counted from the lowest at each wavevector.", "The phonons' mesh has 405 wavevectors, and a listed mode's share of the heat is that of all its equivalent wavevectors together. The modes nearest Γ also stand for the longer waves that the mesh misses, so their shares, and those of the lowest frequencies, depend on the mesh. The four-phonon rates are sampled at random, so the lifetime and share of a mode that is scattered mostly that way can be far off.", "Tunnelling between branches is in the conductivity, and is left out of the shares of the heat and of the medians.", "An element's sites are numbered in the order in which the structure lists them.", "Wavevectors q are in the reciprocal axes of the conventional cell.", "The values leave out spin–orbit coupling.", "The remaining notes are on the crystal's structure and ground state.", "The gap in r²SCAN is typically 20 to 30% too narrow, by our tests."], "caution": "Some of these results are doubtful; see the notes after them.", "values": {"conductivity_W_per_m_K": 1.0, "conductivity_by_axis_W_per_m_K": {"a": 1.2, "b": 0.75, "c": 1.2}, "isotopically_pure_conductivity_W_per_m_K": 1.0, "conductivity_in_100_nm_grains_W_per_m_K": 0.98, "conductivity_by_axis_within_one_100_nm_grain_W_per_m_K": {"a": 1.1, "b": 0.69, "c": 1.1}, "frequency_below_which_heat_is_carried_in_100_nm_grains_cm-1": {"50%": 41, "90%": 143}, "percent_of_heat_by_the_lowest_three_branches_in_100_nm_grains": 70, "lattice_thermal_diffusivity_mm2_per_s": 0.41, "isochoric_heat_capacity_MJ_per_m3_K": 2.58, "heat_carriers": {"median_free_path_nm": 7.2, "median_speed_km_per_s": 2.0, "median_lifetime_ps": 3.2, "percent_of_heat_capacity_that_carries_half_the_heat": 0.67}, "frequency_below_which_heat_is_carried_cm-1": {"50%": 39, "90%": 129}, "percent_of_heat_by_frequency_cm-1": {"0 to 50": 66, "50 to 100": 21, "100 to 150": 5, "150 to 200": 2, "200 to 250": 1, "250 to 300": 0, "over 300": 5}, "percent_of_heat_by_branch": {"1": 28, "2": 21, "3": 24, "4": 5, "5": 4, "6": 2, "7 to 54": 16}, "modes_that_carry_the_most_heat": [{"branch": 3, "at": "q = (0, 1/9, 0)", "equivalent_wavevectors": 2, "frequency_cm-1": 21, "speed_km_per_s": 2.9, "lifetime_ps": 19, "percent_of_heat": 3.9}, {"branch": 3, "at": "q = (0, 0, 1/5)", "equivalent_wavevectors": 2, "frequency_cm-1": 30, "speed_km_per_s": 4.2, "lifetime_ps": 7.3, "percent_of_heat": 3.1}, {"branch": 3, "at": "q = (1/9, 0, 0)", "equivalent_wavevectors": 2, "frequency_cm-1": 29, "speed_km_per_s": 4.1, "lifetime_ps": 7.3, "percent_of_heat": 2.8}, {"branch": 3, "at": "q = (0, 1/9, 1/5)", "equivalent_wavevectors": 4, "frequency_cm-1": 43, "speed_km_per_s": 4.0, "lifetime_ps": 4.0, "percent_of_heat": 2.6}, {"branch": 3, "at": "q = (1/9, 1/9, 0)", "equivalent_wavevectors": 4, "frequency_cm-1": 38, "speed_km_per_s": 3.8, "lifetime_ps": 4.1, "percent_of_heat": 2.4}, {"branch": 1, "at": "q = (1/9, 1/9, 0)", "equivalent_wavevectors": 4, "frequency_cm-1": 17, "speed_km_per_s": 1.9, "lifetime_ps": 14, "percent_of_heat": 2.0}, {"branch": 2, "at": "q = (1/9, 0, 0)", "equivalent_wavevectors": 2, "frequency_cm-1": 16, "speed_km_per_s": 2.3, "lifetime_ps": 15, "percent_of_heat": 1.8}, {"branch": 1, "at": "q = (0, 1/9, 1/5)", "equivalent_wavevectors": 4, "frequency_cm-1": 14, "speed_km_per_s": 1.9, "lifetime_ps": 12, "percent_of_heat": 1.8}], "heat_capacity_weighted_anharmonic_linewidth_percent_of_frequency": 7.4, "cubic_forces_at_classical_thermal_displacements_percent_of_harmonic": 22, "four_phonon_percent_of_heat_carrying_phonons_scattering": 17, "tunnelling_percent_of_conductivity": 44}, "structure": {"cell": {"a": 5.493, "b": 5.176, "c": 9.42, "beta": 90.47}, "sites": [["Zn", "2a", 0.2312, 0, 0.2449], ["I", "2a", 0.2629, 0.433, 0.5669], ["I", "2a", 0.2698, 0.9139, 0.8995], ["O", "2a", 0.0129, 0.769, 0.3751], ["O", "2a", 0.0929, 0.7167, 0.776], ["O", "2a", 0.1507, 0.7902, 0.066], ["O", "2a", 0.338, 0.2219, 0.419], ["O", "2a", 0.4465, 0.2318, 0.1036], ["O", "2a", 0.4704, 0.2828, 0.6948]], "relaxed_in": "r²SCAN", "starting_structure": "a calculated one from the Materials Project"}, "ground_state": {"method": "r²SCAN", "program": "dft", "energy_above_hull_meV_per_atom": 0, "magnetic_order": "none"}, "notes_on_the_results": {"notes": ["The conductivity would be 13% higher without four-phonon scattering, and unchanged in the relaxation-time approximation.", "Our own correction for the longest sound waves, which phono3py's mesh samples poorly, gives 9% of the conductivity.", "The grains' walls are taken to scatter every phonon. The conductivity in grains includes 0.46 W/(m K) of tunnelling, which was calculated again with the walls' scattering added to the modes' widths. The values by axis within one grain include tunnelling.", "Tunnelling isn't calculated again for the mean values without four-phonon scattering and with one isotope of each element, but is held at 0.46 W/(m K).", "By the fitted force constants, the lowest optical mode at Γ is 60 cm⁻¹, with 63% of its kinetic energy on I (38% on I1 and 25% on I2) and 33% on O (15% on O4); and the lowest mode of the waves that double the cell, at q = (0, 0, 1/2), is 32 cm⁻¹, moving the atoms mostly along a, with 57% of its kinetic energy on I (43% on I1 and 13% on I2), 23% on O and 20% on Zn. Under 40 cm⁻¹ the fit can be off by tens of cm⁻¹, and can hide a weak instability. A mode can be low because its atoms are heavy, so these shares needn't show which atom is held most loosely.", "At 600 K its phonons are strongly damped. Heat then also shifts their frequencies, which is left out, and can change the value by a third or more.", "A separate calculation of its harmonic spectrum, by frozen waves, found no imaginary mode at its own wavevectors."]}, "run_times": {"this_property": ["Drawing of randomly displaced supercells: 3 s on 4 vCPUs (AMD EPYC).", "r²SCAN single point, 110 runs: from 5 s (90 atoms, 2 k-points) to 33 s (90 atoms, 2×2×2 k-mesh) on 16 vCPUs (AMD EPYC), summing to 21 min.", "r²SCAN single point, 36 runs (54 atoms): from 13 s (4 k-points) to 24 s (6 k-points) on 4 vCPUs (AMD EPYC), summing to 11 min.", "r²SCAN DFPT permittivity and Born charges with their ground state (18 atoms, 36 k-points, further k-points of its own for the field's response): 19 s on 16 vCPUs (AMD EPYC).", "phono3py and FourPhonon, phonon Boltzmann transport with three-phonon scattering and randomly sampled four-phonon processes, after a fit of force constants to given forces (18 atoms, 405 three-phonon q-points): 11 min on 16 vCPUs (AMD EPYC).", "Together these used 9.5 vCPU-hours."]}}